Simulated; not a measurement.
{"subject": "Segregation of W in place of Al to the Σ5 (210)[001] symmetric tilt boundary of Al3Sc (L12)", "series": ["Guests in place of Al at the Σ5 (210)[001] symmetric tilt boundary of Al3Sc (L12), in which the guest changes", "W in place of Al at the grain boundaries of Al3Sc (L12), in which the boundary changes"], "method": "Plane-wave PAW r²SCAN, at a cutoff of 330 eV, with no spin–orbit coupling, zero-point energy or entropy. The periodic cell has 168 sites and one guest for every 1.12 nm² of the boundary, 9.1 Å from its images. Its size is fixed, and its second boundary, whose atoms are held, is 13.2 Å away. The learned potential PET-MAD proposed forms at the boundary from 52 starts. r²SCAN relaxed 6 of those forms, mostly the likeliest to be lowest. The perfect crystal, in a cell of 108 sites, was searched likewise. Throughout, the perfect crystal included, the guest replaces one Al atom. It may prefer another sort of site, which isn't compared here. A guest beside a vacancy wasn't tried, and a large one may lie lower there. Relaxations ran to 0.015 eV/Å, looser than the program's default, on 3 k-points with a Gaussian smearing of 0.25 eV. Each energy is a single point on 18 k-points, at a smearing of 0.15 eV, with a search for lower electronic states, extrapolated to no smearing. In those the program solves a few k-points and interpolates to the rest, which isn't its default, and the search's trials take a coarser mesh. The other cells' meshes are about as dense. The other methods are such single points on r²SCAN's lowest structures, scaled to their own volume of Al3Sc: PBEsol (330 eV, lengths × 0.9961) and RPBE (330 eV, lengths × 1.0128). Neighbours are an element's atoms up to 1.25 times as far as its nearest. A Bader charge is left out where the program warned that the basins are ill-defined. A segregation energy is a form's energy less that of the guest's lowest form in the perfect crystal, so a negative one means that the boundary binds it. Whether the guest would dissolve or precipitate isn't tested.", "known_errors": "In our tests on 6 cases in conducting compounds, twice the area moved the lowest segregation energy by 0.03 eV on average (3% of the mean size, and at most 0.05 eV), and the change in the work of separation by 0.02 eV on average (2% of the mean size, and at most 0.03 eV). Harder searches on other potentials found a form over 0.05 eV lower, in the bulk or at the boundary, in 1 of 20 random cases, and on the faces in 1 of 20. The wider cells were of NiAl, RuAl and TiN, the searches were in those, ZrN and TaN, and neither had a silicide or an antisite.", "lab_check": "Too few measurements could be compared to pass or fail our segregation energies in conducting compounds. Against the only one, a loosely measured free energy in NiAl, r²SCAN bound the guest too strongly, by 438% of the measured size.", "clean_boundary": {"method": "r²SCAN", "crystal": "L12", "sigma": 5, "disorientation_deg": 36.87, "energy_J_m2": 0.9, "excess_volume_A": 0.41, "work_of_separation_J_m2": 2.28, "roomiest_hole_radius_A": 2.34, "roomiest_hole_radius_in_the_bulk_A": 2.04, "repeat_in_coincidence_cells": 1, "found_by": "A search of 1,721 trials on interatomic potentials, ranked by the learned PET-MAD, varied the grains' slide, the boundary's number of atoms and its repeat, at the crystal's composition. r²SCAN relaxed the lowest candidates, and this is the lowest of those that ended soundly, or the simplest that ties with it. Another form lies within 3% of its energy."}, "in_the_perfect_crystal": [{"form": "in place of Al", "r²SCAN": {"site_without_the_guest": {"neighbours": "4 Sc at a mean 2.89 Å and 8 Al at a mean 2.89 Å", "Voronoi_volume_A3": 17.1}, "guest_to_neighbours_A": {"Al": [2.79, 2.79, 2.79, 2.79, 2.8, 2.8, 2.8, 2.8], "Sc": [2.92, 2.92, 2.92, 2.92]}, "guest_Voronoi_volume_A3": 16.1, "largest_move_of_the_host_A": 0.1, "guest_Bader_charge_e": -2.04}}], "at_the_boundary": [{"form": "in place of Al, 1.9 Å from the plane", "such_places_per_nm2": 5.36, "r²SCAN": {"site_without_the_guest": {"neighbours": "8 Al at a mean 2.85 Å and 4 Sc at a mean 3.06 Å", "Voronoi_volume_A3": 17.5}, "guest_to_neighbours_A": {"Al": [2.67, 2.67, 2.67, 2.67, 2.75, 2.75, 2.83, 2.83], "Sc": [2.93, 2.94, 3.18, 3.24]}, "guest_Voronoi_volume_A3": 15.9, "largest_move_of_the_host_A": 0.19, "segregation_energy_eV": -0.85}}, {"form": "in place of Al, 3.8 Å from the plane (the tightest site)", "such_places_per_nm2": 5.36, "r²SCAN": {"site_without_the_guest": {"neighbours": "8 Al at a mean 2.86 Å and 4 Sc at a mean 2.94 Å", "Voronoi_volume_A3": 16.9}, "guest_to_neighbours_A": {"Al": [2.66, 2.66, 2.78, 2.78, 2.79, 2.79, 2.85, 2.85], "Sc": [2.91, 2.91, 2.96, 3.03]}, "guest_Voronoi_volume_A3": 16.0, "largest_move_of_the_host_A": 0.1, "guest_Bader_charge_e": -2.48, "segregation_energy_eV": -0.49}}, {"form": "in place of Al, 0.2 Å from the plane (the roomiest site)", "such_places_per_nm2": 5.36, "r²SCAN": {"site_without_the_guest": {"neighbours": "6 Al at a mean 2.71 Å and 4 Sc at a mean 3.19 Å", "Voronoi_volume_A3": 18.8}, "guest_to_neighbours_A": {"Al": [2.51, 2.54, 2.62, 2.71, 2.71, 2.72], "Sc": [2.98, 2.98, 3.31, 3.32]}, "guest_Voronoi_volume_A3": 17.6, "largest_move_of_the_host_A": 0.22, "guest_Bader_charge_e": -3.46, "segregation_energy_eV": -0.47}}, {"form": "in place of Al, 2.9 Å from the plane", "such_places_per_nm2": 5.36, "r²SCAN": {"site_without_the_guest": {"neighbours": "8 Al at a mean 2.88 Å and 4 Sc at a mean 3.00 Å", "Voronoi_volume_A3": 17.5}, "guest_to_neighbours_A": {"Al": [2.69, 2.73, 2.76, 2.76, 2.79, 2.83, 2.83, 2.84], "Sc": [2.95, 2.95, 3.11, 3.11]}, "guest_Voronoi_volume_A3": 16.4, "largest_move_of_the_host_A": 0.13, "segregation_energy_eV": -0.42}}, {"form": "in place of Al, 3.9 Å from the plane", "such_places_per_nm2": 5.36, "r²SCAN": {"site_without_the_guest": {"neighbours": "8 Al at a mean 2.90 Å and 4 Sc at a mean 2.88 Å", "Voronoi_volume_A3": 17.0}, "guest_to_neighbours_A": {"Al": [2.65, 2.79, 2.81, 2.82, 2.82, 2.82, 2.85, 2.85], "Sc": [2.91, 2.91, 2.93, 2.93]}, "guest_Voronoi_volume_A3": 16.2, "largest_move_of_the_host_A": 0.12, "segregation_energy_eV": -0.37}}, {"form": "in place of Al, 1.3 Å from the plane", "such_places_per_nm2": 5.36, "r²SCAN": {"site_without_the_guest": {"neighbours": "6 Al at a mean 2.77 Å and 4 Sc at a mean 2.91 Å", "Voronoi_volume_A3": 17.1}, "guest_to_neighbours_A": {"Al": [2.56, 2.69, 2.72, 2.77, 2.77, 2.8], "Sc": [2.83, 2.84, 2.9, 2.9]}, "guest_Voronoi_volume_A3": 16.6, "largest_move_of_the_host_A": 0.2, "guest_Bader_charge_e": -2.61, "segregation_energy_eV": 0.29}}], "lowest_form": {"segregation_energy_eV": {"r²SCAN": -0.85, "PBEsol": -0.78, "RPBE": -0.74}, "agreement": "The methods agree on the sign. In r²SCAN, PBEsol and RPBE the boundary binds the guest. They span 0.11 eV, or 13% of the largest."}, "cohesion": {"method": "The cell is parted at the weakest cut that was found for the clean boundary (others may be as weak) by 13 Å of vacuum, with a dipole correction, and relaxed. The change in the work of separation is the guest's energy on the faces less that in its lowest form at the boundary (Rice and Wang's measure), so a positive one strengthens it and a negative one embrittles it. This is ideal brittle parting, with no plasticity, and it matters only as far as the guest gathers there. r²SCAN relaxed 2 of the potential's forms on the faces.", "lab_check": "Too few measurements could be compared to pass or fail our changes to cohesion in conducting compounds. r²SCAN had the right sign for 0 of 2 guests that mechanical tests find to strengthen NiAl's boundaries, or for 2 of 2 with the guest left where the cut finds it. No other compound was checked.", "with_the_guest_in_its_lowest_form_on_or_just_under_either_face": {"form": "in place of Al, 1.7 Å beneath the outermost plane of a face that ends in Al", "r²SCAN": {"site_without_the_guest": {"neighbours": "8 Al at a mean 2.85 Å and 3 Sc at a mean 2.96 Å", "Voronoi_volume_A3": 18.5}, "guest_to_neighbours_A": {"Al": [2.67, 2.67, 2.67, 2.67, 2.84, 2.84, 2.86, 2.86], "Sc": [2.92, 2.93, 3.0]}, "guest_Voronoi_volume_A3": 17.0, "largest_move_of_the_host_A": 0.15, "guest_Bader_charge_e": -2.73, "change_in_work_function_eV": -0.14, "segregation_energy_eV": -0.33}, "change_in_work_of_separation_eV_per_guest": {"r²SCAN": 0.51, "PBEsol": 0.51, "RPBE": 0.51}, "at_this_coverage": {"r²SCAN": {"J_m2": 0.07, "percent_of_the_clean_work": 3.2}}, "agreement": "The methods agree on the sign. In r²SCAN, PBEsol and RPBE it raises the work of separation of the boundary. They span 0.00 eV, or 0% of the largest."}, "with_the_guest_left_where_that_cut_finds_it": "the same form"}, "structure": {"about": "The lowest form at the boundary, relaxed in r²SCAN, in Å, from the guest outwards. The boundary is normal to z.", "cell": [[12.26, 0.0, 0.0], [0.0, 9.138, 0.0], [0.0, 0.0, 26.415]], "atoms": "W 0.00 0.00 0.00; Al 1.98 -1.63 0.74; Al -1.98 -1.63 0.74; Al -1.86 0.76 1.76; Al 1.86 0.76 1.76; Al -1.97 1.74 -0.80; Al 1.97 1.74 -0.80; Al -1.99 -0.88 -1.81; Al 1.99 -0.88 -1.81; Sc 0.00 0.91 -2.79; Sc 0.00 -2.78 -0.97; Sc 0.00 2.96 1.16; Sc 0.00 -1.53 2.85; Al 0.00 3.62 -1.83; Al -4.07 0.02 0.11; Al 4.07 0.03 0.11; Al 0.00 -1.83 -3.71; Al -2.05 -0.02 4.26; Al 2.05 -0.02 4.26; Al -2.05 2.87 3.26; Al 2.05 2.87 3.26; Al -2.06 -3.77 2.20; Al 2.07 -3.77 2.20; Al 2.05 4.46 -0.25; Al -2.05 4.46 -0.25; Al -2.05 2.74 -3.62; Al 2.05 2.74 -3.62; Sc 4.07 -2.75 -0.91; Sc -4.09 0.90 -2.72; Sc -4.08 -2.75 -0.91; Sc 4.10 0.90 -2.72; Al 2.05 -3.62 -2.79; Al -2.05 -3.62 -2.79; Al -2.05 -0.01 -4.58; Al 2.05 -0.01 -4.58; Sc -4.09 2.93 1.15; Sc 4.09 2.92 1.15; Sc 4.08 -1.56 2.86; Sc -4.08 -1.56 2.87; Sc 0.00 1.87 4.98; Al 4.09 3.62 -1.80; Al -4.09 3.62 -1.80; Al -4.08 -1.83 -3.67; Al 4.09 -1.83 -3.66; Al 0.00 1.83 -5.49; Al 0.00 -0.90 5.83; Al -2.04 -2.70 4.86; Al 2.04 -2.70 4.86; Al 0.00 -4.52 3.91; Al -6.13 -1.69 0.75; Al 6.13 0.77 1.80; Al -6.13 1.81 -0.84; Al -6.13 -0.92 -1.84; Sc 0.00 -4.57 -4.58; Sc 0.00 -0.90 -6.45; Al -2.04 -2.74 -5.55; Al 2.04 -2.74 -5.55; Sc -4.09 1.87 5.00; Sc 4.10 1.87 5.00; Al 4.09 1.83 -5.47; Al -4.09 1.83 -5.47; Al -4.08 -0.90 5.84; Al 4.08 -0.90 5.83; Al -2.04 0.96 6.82; Al 2.05 0.96 6.82; Al -2.04 3.69 5.89; Al 2.04 3.69 5.88; Al -4.08 -4.52 3.92; Al 4.08 -4.52 3.92; Al -6.13 -0.03 4.27; Al -6.13 2.87 3.27; Al -6.13 -3.79 2.21; Al 6.13 4.49 -0.23; Al -2.04 3.64 -6.37; Al 2.05 3.64 -6.37; Al -6.13 2.74 -3.62; Al -2.04 0.92 -7.31; Al 2.05 0.92 -7.31; Sc -4.08 -4.57 -4.57; Sc 4.08 -4.57 -4.57; Al -6.13 0.00 -4.58; Al -6.13 -3.65 -2.77; Sc 0.00 -3.64 6.75; Sc -4.09 -0.90 -6.43; Sc 4.09 -0.90 -6.43; Al -2.04 -1.80 7.66; Al 2.04 -1.80 7.66; Al 0.00 2.77 7.71; Al 0.00 -3.63 -7.36; Al -6.13 -2.71 4.86; Sc 0.00 0.03 8.62; Sc 0.00 2.75 -8.22; Sc -4.08 -3.64 6.75; Al -6.13 -2.74 -5.52; Sc 4.09 -3.64 6.75; Al -2.04 -1.82 -8.33; Al 2.05 -1.82 -8.33; Al -4.09 -3.63 -7.36; Al 4.09 -3.63 -7.35; Al -4.08 2.77 7.72; Al 4.09 2.77 7.72; Al -6.13 0.96 6.83; Al 0.00 -0.01 -9.26; Al -6.13 3.69 5.90; Sc -4.08 0.03 8.62; Sc 4.09 0.02 8.62; Al -6.13 3.64 -6.37; Sc -4.09 2.74 -8.21; Sc 4.09 2.74 -8.21; Al -6.13 0.92 -7.30; Al 0.00 -2.72 9.51; Al -2.04 -4.54 8.61; Al 2.04 -4.54 8.61; Al -2.04 1.85 9.57; Al 2.04 1.85 9.57; Al -6.13 -1.80 7.66; Al -4.08 -0.01 -9.26; Al 4.09 -0.01 -9.26; Al -2.04 -4.50 -8.93; Al 2.05 -4.50 -8.93; Al -2.04 1.74 -9.93; Al 2.04 1.74 -9.93; Al -6.13 -1.82 -8.32; Al -2.04 -0.91 10.41; Al 2.04 -0.91 10.41; Al -4.08 -2.72 9.51; Al 4.09 -2.72 9.51; Sc 0.00 -2.94 -10.32; Sc 0.00 3.69 10.48; Al -2.04 -0.74 -10.97; Al 2.04 -0.74 -10.97; Al 0.00 0.95 11.40; Sc -4.08 -2.94 -10.32; Sc 4.09 -2.94 -10.32; Al -6.13 -4.54 8.62; Al -6.13 1.85 9.57; Al -6.13 -4.50 -8.93; Al -6.13 1.74 -9.93; Sc -4.09 3.69 10.48; Sc 4.09 3.69 10.48; Al 2.04 -3.64 11.34; Al -2.04 -3.64 11.34; Al -6.13 -0.91 10.41; Al -4.09 0.95 11.39; Al 4.09 0.95 11.39; Sc 0.00 1.63 -12.06; Al -2.04 3.83 -11.41; Al 2.04 3.83 -11.41; Sc 0.00 -1.82 12.25; Al -6.13 -0.74 -10.97; Al -2.04 2.75 12.36; Al 2.04 2.75 12.36; Sc -4.08 1.63 -12.06; Sc 4.09 1.63 -12.06; Al -2.04 -2.83 -12.45; Al 2.04 -2.83 -12.45; Sc -4.09 -1.82 12.25; Sc 4.09 -1.82 12.25; Al -2.04 0.08 12.97; Al 2.04 0.08 12.97; Al -6.13 -3.64 11.34; Al -6.13 3.83 -11.41; Al 0.00 4.56 -13.12; Al 6.13 2.76 12.36; Al -6.13 -2.83 -12.45; Al -6.13 0.08 12.97; Al -4.08 4.56 -13.12; Al 4.09 4.56 -13.12"}, "run_times": ["relaxations with the learned potential PET-MAD, which propose the guest's sites, 3 runs (108 to 168 atoms): 49 to 434 s each on 16 vCPUs (AMD EPYC, Intel Xeon).", "r²SCAN relaxation, 14 runs (108 to 168 atoms): 29 to 256 s each on 8 vCPUs (AMD EPYC, Intel Xeon).", "r²SCAN single point, with a search for lower electronic states, in the DFT code, 2 runs (108 atoms): 216 to 270 s each on 8 vCPUs (AMD EPYC).", "PBEsol stresses of the perfect crystal, for its lattice, in the DFT code (4 atoms): 5 s on 16 vCPUs (AMD EPYC).", "PBEsol single point, with a search for lower electronic states, in the DFT code, 2 runs (108 atoms): 108 to 139 s each on 8 vCPUs (AMD EPYC).", "RPBE stresses of the perfect crystal, for its lattice, in the DFT code (4 atoms): 5 s on 16 vCPUs (AMD EPYC).", "RPBE single point, with a search for lower electronic states, in the DFT code, 2 runs (108 atoms): 106 to 183 s each on 8 vCPUs (AMD EPYC).", "r²SCAN single point, with a search for lower electronic states, in the DFT code, 7 runs (168 atoms): 23 to 33 s each on one H200.", "r²SCAN single point, with a search for lower electronic states, in the DFT code (168 atoms): 31 s on one H100.", "PBEsol single point, with a search for lower electronic states, in the DFT code, 3 runs (168 atoms): 18 to 26 s each on one H200.", "PBEsol single point, with a search for lower electronic states, in the DFT code (168 atoms): 18 s on one H100.", "RPBE single point, with a search for lower electronic states, in the DFT code, 4 runs (168 atoms): 21 to 57 s each on one H200.", "r²SCAN single point, with a search for lower electronic states, in the DFT code (168 atoms): 790 s on 16 vCPUs (AMD EPYC)."]}